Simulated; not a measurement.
{"formula": "Cu2Mn3V(PO4)6", "space_group": "P1", "property": "altermagnetism and spin splitting", "method": {"name": "r²SCAN+U (U = 3 eV on Cu, 1.7 eV on Mn and 1 eV on V)", "program": "dft", "known_error": "Its classing of a given order agreed with a second analysis for all 137 antiferromagnets in our tests, so it is as sure as the calculated order and structure."}, "notes": ["These values belong to the calculated collinear order, which may well not be the real one, and another order would have others.", "The remaining notes are on the crystal's structure and ground state.", "In our tests on ten oxides and oxychlorides of divalent Cu, the gap in r²SCAN with a U missed measured ones by 0.4 eV on average, and was from 1.0 too narrow to 0.4 too wide.", "r²SCAN+U can choose the wrong magnetic order, or give one to a crystal that really has none.", "Where Cu is beyond divalent, the gap and the moments can be false: r²SCAN with a U gave both to LaCuO₃, whose films are paramagnetic metals (Wang et al., arXiv:2504.07369, 2025).", "With a U, an order of the d orbitals can distort a crystal far more than it really does."], "caution": "The crystal's structure or ground state is in some doubt; see the notes after the results.", "values": {"is_altermagnet": false, "largest_spin_moment_within_a_sphere_μB": 3.28}, "structure": {"cell": {"a": 8.095, "b": 8.396, "c": 8.44, "alpha": 116.98, "beta": 92.18, "gamma": 118.42}, "sites": [["Cu", "1a", 0, 0, 0], ["Cu", "1a", 0.4867, 0.9854, 0.4901], ["Mn", "1a", 0.3519, 0.2815, 0.6385], ["Mn", "1a", 0.6264, 0.6962, 0.3357], ["Mn", "1a", 0.8464, 0.2731, 0.1302], ["V", "1a", 0.1295, 0.7011, 0.8423], ["P", "1a", 0.0263, 0.7672, 0.2323], ["P", "1a", 0.2428, 0.505, 0.4543], ["P", "1a", 0.4338, 0.1961, 0.9469], ["P", "1a", 0.5501, 0.785, 0.0279], ["P", "1a", 0.7304, 0.4621, 0.5104], ["P", "1a", 0.9484, 0.2055, 0.7443], ["O", "1a", 0.0166, 0.4371, 0.8195], ["O", "1a", 0.0483, 0.8107, 0.0685], ["O", "1a", 0.0877, 0.3412, 0.2545], ["O", "1a", 0.1029, 0.1629, 0.6789], ["O", "1a", 0.1758, 0.6199, 0.6063], ["O", "1a", 0.2253, 0.0036, 0.9137], ["O", "1a", 0.2259, 0.9156, 0.3872], ["O", "1a", 0.295, 0.3711, 0.49], ["O", "1a", 0.3813, 0.8071, 0.9734], ["O", "1a", 0.4154, 0.6863, 0.4434], ["O", "1a", 0.4364, 0.1737, 0.755], ["O", "1a", 0.4562, 0.3968, 0.0949], ["O", "1a", 0.5324, 0.5882, 0.8767], ["O", "1a", 0.5429, 0.8048, 0.2173], ["O", "1a", 0.5594, 0.2834, 0.5245], ["O", "1a", 0.5938, 0.1605, 0.9928], ["O", "1a", 0.6809, 0.5973, 0.4757], ["O", "1a", 0.7484, 0.0535, 0.5892], ["O", "1a", 0.7581, 0.9817, 0.0654], ["O", "1a", 0.7966, 0.3437, 0.3577], ["O", "1a", 0.8759, 0.8156, 0.3008], ["O", "1a", 0.8891, 0.6224, 0.7077], ["O", "1a", 0.9314, 0.1669, 0.9111], ["O", "1a", 0.9516, 0.5318, 0.1505]], "relaxed_in": "r²SCAN+U (U = 3 eV on Cu, 1.7 eV on Mn and 1 eV on V)", "starting_structure": "a calculated one from the Materials Project"}, "ground_state": {"method": "r²SCAN+U", "program": "dft", "energy_above_hull_meV_per_atom": 61, "magnetic_order": "antiferromagnetic", "kind_of_order_is_decided_in_this_method": false}, "notes_on_the_results": {"notes": ["In the calculated order, spins are parallel out to 2.92 Å, and opposed in all of the Cu2–Mn2 pairs at 2.95 Å and in none of the Cu1–V pairs at 2.96 Å. An element's sites are numbered as they come in the structure. The real crystal's pattern can be another.", "It isn't an altermagnet, since a translation takes one spin's atoms to the other's, which makes the two spins' bands the same at every k-point. None of the orders that were searched is one.", "The remaining notes are on the crystal's structure and ground state.", "The crystal's relaxation began in space group R3 with 36 atoms in the primitive cell, and didn't keep that symmetry.", "The magnetic order is undecided, since the lowest states are too close to rank with confidence."]}}